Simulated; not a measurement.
{"formula": "La2MnRh4As3", "space_group": "P-4m2", "property": "orbital make-up of the electronic states", "method": {"name": "r²SCAN, with Löwdin's projections of the states", "program": "our DFT code", "known_error": "In our tests on 61 crystals, our DFT code and VASP agreed within 0.05 eV on a centre and 1 point on a share nine times in ten, but another choice of orbitals often changes a share by 10 to 60% of itself, and typically moves a centre by 0.1 eV, or by 0.3 for an early metal's d and 0.7 for a metal's p."}, "notes": ["Our DFT code projects the states on free atoms' orbitals, made orthogonal by Löwdin's method, and our own script averages over energy, so counts and shares are approximate.", "A shell's centre is the mean energy of the middle 80% of its filled states, over all its element's atoms, and its marks are the means around their 10% and 90% points. Its count includes its share of the bonds, so a formally empty shell has one too.", "Energies are from the Fermi level, and states are counted down to −12 eV, or −17 for La 5d, As 4s and As 4p. A shell may have gaps between its marks, so its centre is a mean and needn't be a level. Weight in a distant band can pull a mark far out, and the centre too.", "Densities of states are of both spins, and are converged to about 5%, except beside narrow peaks and in dips. Those at the Fermi level are averaged over about 0.1 eV, so beside a steep edge they take in its tail.", "The rest of the states lies in shells that aren't named, such as most elements' outer s, or in no orbital, as between the atoms. Most metals' empty p shells aren't projected on, so their neighbours' counts and shares take in part of that weight.", "The d shell of La is wide enough to take in part of the neighbours' states, so its weight in the filled states and at the Fermi level can be too high.", "The f shell of La is empty in the free atom, so its count is mixed in from other states, and its weight in the filled states and at the Fermi level depends much on the projection.", "The remaining notes are on the crystal's structure and ground state.", "r²SCAN can give a metal moments that are too large, or that the real one lacks, and can choose the wrong order."], "values": {"filled_shells": {"La 5d": {"electrons_per_atom": 2.2, "centre_eV": -2.84, "lower_mark_eV": null, "upper_mark_eV": -0.5}, "La 4f": {"electrons_per_atom": 0.2, "centre_eV": -2.08, "lower_mark_eV": -4.8, "upper_mark_eV": -0.4}, "Mn 3d": {"electrons_per_atom": 5.5, "centre_eV": -3.15, "lower_mark_eV": -4.6, "upper_mark_eV": -1.4}, "Rh 4d": {"electrons_per_atom": 8.3, "centre_eV": -2.95, "lower_mark_eV": -5.1, "upper_mark_eV": -1.3}, "As 4s": {"electrons_per_atom": 1.5, "centre_eV": -12.02, "lower_mark_eV": -12.3, "upper_mark_eV": -8.1}, "As 4p": {"electrons_per_atom": 3.5, "centre_eV": -4.34, "lower_mark_eV": -5.9, "upper_mark_eV": -1.1}}, "states_at_the_fermi_level_per_eV_per_atom": 0.54, "mean_states_per_eV_per_atom_in_ranges_from_the_fermi_level": {"−1.5 to 0 eV": 0.55, "−0.3 to 0 eV": 0.4, "0 to 0.3 eV": 0.82, "0 to 1.5 eV": 0.53}, "shares_at_the_fermi_level_percent": {"Rh 4d": 44, "La 5d": 21, "As 4p": 16, "Mn 3d": 7, "La 4f": 3, "As 4s": 1, "the rest": 9}, "states_at_the_fermi_level_per_eV_per_atom_of_its_element": {"La 5d": 0.56, "La 4f": 0.073, "Mn 3d": 0.36, "Rh 4d": 0.59, "As 4s": 0.017, "As 4p": 0.3}}, "structure": {"cell": {"a": 4.231, "c": 10.294}, "sites": [["La", "2g", 0, 0.5, 0.2499], ["Mn", "1a", 0, 0, 0], ["Rh", "1c", 0.5, 0.5, 0.5], ["Rh", "1d", 0, 0, 0.5], ["Rh", "2g", 0, 0.5, 0.8724], ["As", "1b", 0.5, 0.5, 0], ["As", "2g", 0, 0.5, 0.635]], "relaxed_in": "r²SCAN", "starting_structure": "a calculated one from the Alexandria database"}, "ground_state": {"method": "r²SCAN", "program": "our DFT code", "energy_above_hull_meV_per_atom": 31, "magnetic_order": "antiferromagnetic"}, "notes_on_the_results": {"notes": ["Part of La 5d lies far down, among the s bands, which pull its lower mark down to −7.9 eV, so that isn't given as a value.", "Within 1.5 eV of the Fermi level the density of states, per eV and atom and averaged over about 0.1 eV, is highest (0.94) at +0.20 eV. It stays above half of that from −0.08 to +0.62 eV. Within 1.5 eV of the Fermi level it is lowest (0.32) at +1.45 eV."]}, "run_times": {"this_property": ["Our DFT code, r²SCAN single point with density of states (20 atoms, 144 k-points, 847-point k-mesh for the density of states, spin-polarised): 5.3 min on 16 vCPUs (AMD EPYC)."]}}